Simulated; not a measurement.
{"formula": "CaPtSn", "space_group": "Pnma", "property": "pair of antisites", "of": {"defect": "Pt and Sn on each other's sites", "charge": 0}, "method": {"name": "r²SCAN supercell, relaxed in a fixed cell", "program": "dft", "known_error": "It wasn't checked against measurement; in our tests larger cells changed it by up to 0.52 eV, and may change it by more where the two atoms aren't neighbours or leave their sites."}, "notes": ["Two nearby atoms of unlike elements, from among Ca, Pt and Sn, were exchanged in a supercell of 48 atoms that repeats every 10.8 Å, and all atoms were relaxed in the fixed cell.", "The values leave out spin–orbit coupling."], "values": {"energy_to_exchange_two_nearby_atoms_eV": 1.83}, "structure": {"cell": {"a": 7.352, "b": 4.607, "c": 7.93}, "sites": [["Ca", "4c", 0.0186, 0.25, 0.187], ["Pt", "4c", 0.2909, 0.25, 0.8961], ["Sn", "4c", 0.1681, 0.25, 0.5755]], "relaxed_in": "r²SCAN", "starting_structure": "a calculated one from the Materials Project"}, "ground_state": {"method": "r²SCAN", "program": "dft", "energy_above_hull_meV_per_atom": 0, "magnetic_order": "none"}, "notes_on_the_results": {"notes": ["The cheapest pair that stays exchanged is Pt–Sn (2.72 Å), whose exchange takes 1.83 eV.", "The mean distance to the atoms that were nearest to each site goes from 2.73 to 2.85 Å with Sn on Pt's site (3 Sn and 1 Pt, which end at 2.62 to 2.93 Å) and from 2.73 to 2.80 Å with Pt on Sn's site (1 Sn and 3 Pt, which end at 2.62 to 3.09 Å).", "A learned potential (PET-OMat) gave DFT its first guesses, and found no other low minimum by pushing the atoms around this pair, leaving aside any in which it goes back. Also relaxed: Pt–Sn (2.70 Å), 0.02 eV higher; Pt–Sn (2.78 Å), 0.46 eV higher; Ca–Sn (3.31 Å), 0.62 eV higher; Ca–Sn (3.27 Å), 0.84 eV higher; Ca–Sn (3.38 Å), 0.91 eV higher; Ca–Pt (3.71 Å), 3.45 eV higher. Part of that comparison is only on the relaxation's coarser k-points. Ca–Pt (3.16 Å), Ca–Pt (3.05 Å) and Ca–Pt (3.30 Å) don't count, since on relaxing one of the two atoms goes back to its own site."]}, "run_times": {"this_property": ["The learned potential PET-OMat, relaxations of a supercell with an antisite pair, 2 runs (48 atoms): 30 s (1 defect position) and 46 s (9 defect positions) on 16 vCPUs (AMD EPYC).", "r²SCAN relaxation in a fixed cell, 12 runs (48 atoms, 16 k-points): from 45 s (4 steps) to 5.6 min (22 steps) on 16 vCPUs (Intel Xeon), summing to 23 min.", "r²SCAN single point, 23 runs (48 atoms): from 60 s (16 k-points, spin-polarised) to 3.9 min (128 k-points) on 16 vCPUs, summing to 43 min.", "r²SCAN single point, 2 runs (12 atoms): 15 s (64 k-points) and 65 s (512 k-points) on 4 vCPUs (Intel Xeon).", "Together these used 18 vCPU-hours.", "Its runs, timed or not, include those on the perfect crystal."]}}